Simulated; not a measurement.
{"formula": "MgMn2S4", "space_group": "P2/m", "property": "effective masses", "method": {"name": "r²SCAN without spin–orbit coupling or phonons, as the bare bands' conductivity masses, averaged over each edge's carriers at 300 K", "program": "The DFT code and BoltzTraP2 26.3.1", "known_error": "We have no test on magnets, whose masses depend strongly on the functional."}, "notes": ["A carrier's mass is the harmonic mean over directions.", "The distance to the next band is the least at one k-point, among the states within 0.1 eV of the edge.", "The moments are held in their order, which a real crystal may have lost at 300 K. Another order, even of nearly the same energy, can halve or double a heavy mass.", "Values are capped at 50 mₑ. A heavier mass is only rough, and the interpolation's noise can make it far too light.", "The remaining notes are on the crystal's structure and ground state.", "r²SCAN can choose the wrong magnetic order, or give one to a crystal that really has none."], "caution": "The crystal's structure or ground state is in some doubt; see the notes after the results.", "values": {"electron_mass_mₑ": 2.1, "electron_masses_by_direction_mₑ": {"along b": 0.87, "along [10−1]": 4.2, "at 2° from [101]": "over 50"}, "electron_density_of_states_mass_mₑ": 6.8, "effective_density_of_conduction_states_at_300_K_per_cm3": 4.4e+20, "distance_to_the_next_conduction_band_of_its_spin_eV": 0.44, "hole_mass_mₑ": 1.2, "hole_masses_by_direction_mₑ": {"at 21° from [101]": 0.84, "along b": 1.1, "at 22° from a": 2.5}, "hole_density_of_states_mass_mₑ": 3.8, "effective_density_of_valence_states_at_300_K_per_cm3": 1.9e+20, "distance_to_the_next_valence_band_of_its_spin_eV": 0.01}, "structure": {"cell": {"a": 6.032, "b": 3.404, "c": 6.354, "beta": 91.73}, "sites": [["Mg", "1a", 0, 0, 0], ["Mn", "1d", 0.5, 0, 0], ["Mn", "1f", 0, 0.5, 0.5], ["S", "2m", 0.205, 0, 0.6658], ["S", "2n", 0.2886, 0.5, 0.1599]], "relaxed_in": "r²SCAN", "starting_structure": "a calculated one from the Materials Project"}, "ground_state": {"method": "r²SCAN", "program": "dft", "energy_above_hull_meV_per_atom": 77, "magnetic_order": "antiferromagnetic"}, "notes_on_the_results": {"notes": ["Electrons: 0.87 mₑ along b, 4.20 along [10−1] and 130 at 2° from [101], with a harmonic mean of 2.14. Their density-of-states mass, with all bands and valleys, is 6.78 mₑ. At the edge's own wavevector, the next band of its spin lies 0.55 eV higher. Among the states within 0.1 eV of the edge, that vertical distance falls to about 0.44 eV.", "The magnetic cell is twice as large as the crystal's primitive cell. That folds the bands, so the next band can be the same one, brought from another wavevector.", "The remaining notes are on the crystal's structure and ground state.", "The crystal's relaxation began in space group Pm with 7 atoms in the primitive cell, and ended within 0.03 Å of the higher symmetry of space group P2/m.", "Another structure of this formula, one from the Materials Project in space group Imma, lies 35 meV per atom below the crystal.", "In its magnetic order, a distortion shifts atoms by up to 0.01 Å, which is averaged out in the structure that is given.", "Without a U, the gap in r²SCAN of a compound with moments on an open d shell can be several times too narrow."]}, "run_times": {"this_property": ["r²SCAN single point with band energies, 6 runs (14 atoms, 162 k-points, spin-polarised): from 15 s (bands at 2 k-points) to 71 s (bands at 320 k-points) on 16 vCPUs (AMD EPYC), summing to 4.5 min.", "BoltzTraP2, band interpolation and Boltzmann transport (14 atoms, 10 bands, 618 irreducible k-points): 12 s on 4 vCPUs (AMD EPYC).", "Together these used 72 vCPU-minutes."]}}